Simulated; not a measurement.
{"formula": "CsMnCrF6", "space_group": "P312", "property": "band gap", "method": {"name": "HSE06, without phonons or spin–orbit coupling", "program": "dft", "known_error": "In our tests on 44 magnetic insulators of 3d metals, HSE06 missed the measured gap, mostly an edge of absorption, by 0.7 eV on average, and was usually too wide."}, "notes": ["HSE06's band edges were sought on its k-mesh, at points where the ground state's bands lie at or near their edges, and where its own levels pointed to a narrower gap. So a place that symmetry doesn't fix is usually taken from those bands, and is only rough.", "Excitations within a partly filled d shell can absorb light far below this gap.", "Coordinates of k are in the reciprocal axes of the conventional cell.", "The remaining notes are on the crystal's structure and ground state.", "r²SCAN+U can choose the wrong magnetic order, or give one to a crystal that really has none."], "caution": "The crystal's structure or ground state is in some doubt; see the notes after the results.", "structure": {"cell": {"a": 5.457, "c": 6.464}, "sites": [["Cs", "1a", 0, 0, 0], ["Mn", "1d", "1/3", "2/3", 0.5], ["Cr", "1f", "2/3", "1/3", 0.5], ["F", "6l", 0.3927, 0.0281, 0.3324]], "relaxed_in": "r²SCAN+U (U = 1.7 eV on Mn and 1 eV on Cr)", "starting_structure": "a calculated one from the Alexandria database"}, "values": {"band_gap_eV": 5.05, "gap_type": "direct", "valence_top_at": "near k = (0.34, 0.33, 0.03)", "conduction_bottom_at": "near k = (0.34, 0.33, 0.03)", "least_direct_gap_eV": 5.05, "sizes_of_the_largest_moments_within_atomic_spheres_μB": {"Mn": 4.29, "Cr": 2.45}}, "ground_state": {"method": "r²SCAN+U", "program": "dft", "energy_above_hull_meV_per_atom": 38, "band_gap_eV": 3.63, "magnetic_order": "ferromagnetic", "kind_of_order_is_decided_in_this_method": false}, "notes_on_the_results": {"notes": ["Both edges belong to the majority spin.", "The valence bands are as high at Γ, to within 0.01 eV.", "The remaining notes are on the crystal's structure and ground state.", "The crystal lies 38 meV per atom above another structure of this formula, one from the Materials Project in space group Imma.", "The magnetic order is undecided, since the lowest states are too close to rank with confidence."]}, "run_times": {"this_property": ["HSE06 single point with band energies (9 atoms, 48 k-points, bands at 7 k-points, spin-polarised): 76 s on 16 vCPUs (Intel Xeon)."]}}